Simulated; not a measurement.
{"formula": "ScHf2P2", "space_group": "P4/mbm", "property": "Bader charges", "method": {"name": "r²SCAN, with Bader's analysis of the density", "program": "our DFT code", "known_error": "In our tests on over 100 crystals, our DFT code's and VASP's mean charges of an element differed by 0.01 e in the median, and by about 0.3 e at most, in perchlorates, where our DFT code's match a calculation with all the electrons."}, "notes": ["A Bader charge is not an oxidation state: in a salt it's usually smaller, and in an alloy it also counts how the atoms share the space.", "Our own script averages the atoms' charges, and gives any maximum of the density on a bond between two like atoms of a non-metal or metalloid to those atoms.", "Electrons between the atoms, as in an electride, count as an atom's unless the density has a maximum there.", "The values leave out spin–orbit coupling."], "values": {"mean_charges_e": {"Sc": 1.33, "Hf": 1.21, "P": -1.88}, "mean_basin_volumes_Å3": {"Sc": 11.7, "Hf": 16.0, "P": 21.5}}, "structure": {"cell": {"a": 7.029, "c": 3.51}, "sites": [["Sc", "2a", 0, 0, 0], ["Hf", "4h", 0.1558, 0.6558, 0.5], ["P", "4g", 0.3579, 0.8579, 0]], "relaxed_in": "r²SCAN", "starting_structure": "a calculated one from the Alexandria database"}, "ground_state": {"method": "r²SCAN", "program": "our DFT code", "energy_above_hull_meV_per_atom": 107, "magnetic_order": "none"}, "run_times": {"this_property": ["Our DFT code, r²SCAN single point with Bader charges (10 atoms, 504 k-points): 20 s on 4 vCPUs (AMD EPYC)."]}}